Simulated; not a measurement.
{"formula": "Hf3Pd4Sb4", "space_group": "Pm", "property": "electric field gradients and quadrupole couplings", "method": {"name": "r²SCAN", "program": "our DFT code", "known_error": "In our tests on 74 crystals, 83 quadrupole couplings of various elements lay typically 10% from the measured ones, and within 25% four times in five, though small ones can be far off."}, "notes": ["The gradients are for atoms at rest. Vzz is the tensor's principal value of largest size. A coupling is the size of eQVzz/h, for the isotope's tabulated quadrupole moment Q (Stone, IAEA, INDC(NDS)-0833, 2021). A site's number counts its element's sites in the structure's order.", "Spin–orbit coupling is left out, which can move the gradients at and beside Hf and Sb. In our tests it moved some heavy elements' by next to nothing, and Bi's in Bi₂Se₃ by over half."], "caution": "Some of these results are doubtful; see the notes after them.", "values": {"sites": {"Hf1": {"Vzz_1e21_V_per_m2": -9.57, "asymmetry": 0.54, "isotope": "177Hf", "quadrupole_coupling_size_MHz": 780, "highest_NQR_line_MHz": 162}, "Hf2": {"Vzz_1e21_V_per_m2": -6.63, "asymmetry": 0.48, "isotope": "177Hf", "quadrupole_coupling_size_MHz": 540, "highest_NQR_line_MHz": 113}, "Hf3": {"Vzz_1e21_V_per_m2": 11.0, "asymmetry": 0.95, "isotope": "177Hf", "quadrupole_coupling_size_MHz": 896, "highest_NQR_line_MHz": 173}, "Pd1": {"Vzz_1e21_V_per_m2": -2.4, "asymmetry": 0.63, "isotope": "105Pd", "quadrupole_coupling_size_MHz": 38.3, "highest_NQR_line_MHz": 10.8}, "Pd2": {"Vzz_1e21_V_per_m2": -2.85, "asymmetry": 0.23, "isotope": "105Pd", "quadrupole_coupling_size_MHz": 45.5, "highest_NQR_line_MHz": 13.5}, "Pd3": {"Vzz_1e21_V_per_m2": 2.16, "asymmetry": 0.9, "isotope": "105Pd", "quadrupole_coupling_size_MHz": 34.4, "highest_NQR_line_MHz": 9.26}, "Pd4": {"Vzz_1e21_V_per_m2": 3.0, "asymmetry": 0.11, "isotope": "105Pd", "quadrupole_coupling_size_MHz": 47.8, "highest_NQR_line_MHz": 14.3}, "Sb1": {"Vzz_1e21_V_per_m2": 4.55, "asymmetry": 0.83, "Vzz_axis": "at 31° to its shortest bond (to Pd)", "isotope": "121Sb", "quadrupole_coupling_size_MHz": 59.8, "highest_NQR_line_MHz": 16.3}, "Sb2": {"Vzz_1e21_V_per_m2": -22.5, "asymmetry": 0.82, "Vzz_axis": "towards a neighbouring Hf", "isotope": "121Sb", "quadrupole_coupling_size_MHz": 295, "highest_NQR_line_MHz": 80.4}, "Sb3": {"Vzz_1e21_V_per_m2": 16.0, "asymmetry": 0.13, "Vzz_axis": "towards a neighbouring Pd", "isotope": "121Sb", "quadrupole_coupling_size_MHz": 210, "highest_NQR_line_MHz": 62.8}, "Sb4": {"Vzz_1e21_V_per_m2": 7.9, "asymmetry": 0.7, "Vzz_axis": "at 54° to its shortest bond (to Pd)", "isotope": "121Sb", "quadrupole_coupling_size_MHz": 104, "highest_NQR_line_MHz": 28.9}}}, "structure": {"cell": {"a": 6.882, "b": 4.16, "c": 7.962, "beta": 90.82}, "sites": [["Hf", "1a", 0, 0, 0], ["Hf", "1a", 0.4863, 0, 0.096], ["Hf", "1b", 0.567, 0.5, 0.4993], ["Pd", "1a", 0.4196, 0, 0.7321], ["Pd", "1a", 0.8866, 0, 0.3613], ["Pd", "1b", 0.1832, 0.5, 0.2245], ["Pd", "1b", 0.655, 0.5, 0.8621], ["Sb", "1a", 0.28, 0, 0.4187], ["Sb", "1a", 0.8173, 0, 0.6829], ["Sb", "1b", 0.2553, 0.5, 0.8903], ["Sb", "1b", 0.7739, 0.5, 0.18]], "relaxed_in": "r²SCAN", "starting_structure": "a calculated one from the Open Quantum Materials Database"}, "ground_state": {"method": "r²SCAN", "program": "our DFT code", "energy_above_hull_meV_per_atom": 108, "magnetic_order": "none"}, "notes_on_the_results": {"notes": ["By Löwdin's projections, Sb2's p orbital along the axis of Vzz holds 1.31 electrons, and the two across it 1.15 each on average; Sb3's p orbital along the axis of Vzz holds 1.13 electrons, and the two across it 1.24 each on average; Sb4's p orbital along the axis of Vzz holds 1.22 electrons, and the two across it 1.26 each on average. These counts move charge from anions to cations, so they compare only between sites with like neighbours, and to about 0.03 electron. In our tests an imbalance of under 0.2 electron followed the gradient poorly.", "The gradient at Pd1, Pd2, Pd3 and Pd4 is what is left of large parts that cancel. In our repeats of gradients over 0.3 × 10²¹ V/m² that passed our other checks, our DFT code's and VASP's sizes differed by over a quarter at 3 of 36 sites of Pd and 12 of 55 of Pt.", "At Hf1, Hf2, Hf3, Pd1, Pd2, Pd3 and Pd4, a coarser mesh of k-points may change the gradient by up to a quarter, or by 0.04 × 10²¹ V/m² where it is small.", "Where the asymmetry is near 1, Vzz's sign and axis say little.", "The remaining notes are on the crystal's structure and ground state.", "The crystal lies 108 meV per atom above another structure of this formula, one from OQMD in space group I-42m."]}, "run_times": {"this_property": ["Our DFT code, r²SCAN single point with electric field gradients, 2 runs (11 atoms): 44 s (378 k-points) and 1.9 min (800 k-points) on 16 vCPUs (Intel Xeon).", "Our DFT code, r²SCAN single point (11 atoms, 378 k-points): 63 s on 16 vCPUs (Intel Xeon).", "Together these used 60 vCPU-minutes."]}}